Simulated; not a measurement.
{"formula": "BaPt2O6", "space_group": "P-31m", "property": "relaxed structure and formation energy", "method": {"name": "r²SCAN", "program": "our DFT code", "known_error": "On oxides and halides in our tests, it missed measured formation enthalpies by 0.07 eV per atom and volumes by 1% on average. Its competing phases and elements may have used any of our builds. Put on one zero, their energies agreed within 0.13 meV per atom in nine of ten, but about one magnetic run in fifty ended in another state."}, "notes": ["A learned potential took the relaxation's first steps, and DFT finished it. No distortion of lower symmetry was looked for, except any that an order of spins or orbitals brings, so the crystal may be unstable against one.", "The values with spin–orbit coupling rest on a further run, with no atom moved and the spins started along c. All the others leave it out. In our tests on six compounds, our DFT code and VASP differed by 0.01 eV per atom on average in the coupling's effect on the formation energy.", "The hull is built from a list of measured and predicted phases of these elements, in the same method. Most of those were relaxed by a learned potential and then loosely by DFT, which in a few left the potential's cell as it was.", "In our tests the cohesive energies of 22 transition metals missed by 0.4 eV per atom on average, and a compound carries its elements' errors in proportion.", "The formation energy is relative to bcc Ba, fcc Pt and O₂ molecules.", "Our list of phases has no other structure of this formula, so none was compared.", "Without a U, r²SCAN can turn an insulating oxide or halide with moments into a metal.", "The magnetic orders were compared without spin–orbit coupling, which is strong on Pt, and can change which is lowest.", "r²SCAN can give a metal moments that are too large, or that the real one lacks, and can choose the wrong order."], "caution": "Some of these results are doubtful; see the notes after them.", "values": {"formation_energy_eV_per_atom": -1.151, "energy_above_hull_meV_per_atom": 45, "cohesive_energy_eV_per_atom": 4.53, "band_gap_eV": 0.0, "states_at_fermi_level_per_eV_per_atom": 0.08, "unenhanced_sommerfeld_coefficient_mJ_per_K2_per_mol_of_atoms": 0.18, "density_g_per_cm3": 7.5, "volume_Å3_per_atom": 15.33, "magnetic_order": "antiferromagnetic", "kind_of_order_is_decided_in_this_method": true, "net_moment_μB_per_formula_unit": 0.0, "formation_energy_with_spin_orbit_eV_per_atom": -1.182, "band_gap_with_spin_orbit_eV": 0.0, "states_at_fermi_level_with_spin_orbit_per_eV_per_atom": null, "dimensions_of_bonding": 3, "is_polar": false, "nearest_neighbours_Å": {"Pt–O": 1.98, "Ba–O": 2.67}, "neighbours": {"Ba": "6 O at 2.67 Å [BaO₆ octahedron, angles 80 to 100°]", "Pt": "6 O at 1.98 Å [PtO₆ octahedron, angles 79 to 96°]", "O": "2 Pt at 1.98 Å (101° apart) and 1 Ba at 2.67 Å"}, "shortest_distances_of_other_pairs_Å": {"Pt–Pt": 3.04}, "lowest_mixture_of_other_formulas": [{"formula": "Ba2Pt7O18", "space_group": "P-1", "share_of_atoms": 0.6, "formation_energy_eV_per_atom": -1.025, "structure_is_by_analogy": true}, {"formula": "BaPtO3", "space_group": "P6_3cm", "share_of_atoms": 0.333, "formation_energy_eV_per_atom": -1.738, "structure_is_by_analogy": true}, {"formula": "O2", "space_group": "C2/m", "share_of_atoms": 0.067, "formation_energy_eV_per_atom": -0.028, "structure_is_from": "the Materials Project"}], "energy_above_that_mixture_meV_per_atom": 45}, "structure": {"cell": {"a": 5.273, "c": 5.731}, "sites": [["Ba", "1a", 0, 0, 0], ["Pt", "2d", "1/3", "2/3", 0.5], ["O", "6k", 0.3779, 0, 0.3107]], "relaxed_in": "r²SCAN", "before_relaxation": {"source": "a calculated one from the Open Quantum Materials Database", "space_group": "P-31m", "cell": {"a": 5.329, "c": 5.609}, "sites": [["Ba", "1a", 0, 0, 0], ["Pt", "2d", "1/3", "2/3", 0.5], ["O", "6k", 0.3804, 0, 0.3036]]}}, "notes_on_the_results": {"notes": ["The states at the Fermi level are averaged over about 0.1 eV. Its bands overlap so little that this average may be what gives it most of them, so they and the Sommerfeld coefficient are only rough.", "Through its 6 O, Ba shares corners with 12 Pt. Through its 6 O, Pt shares edges with 3 Pt, and corners with 6 Ba.", "The relaxed crystal is itself among the listed phases, one from OQMD.", "The Pt ions lie on a symmetry axis and, by a rough count from the net moment, may have their d level partly filled, and no run started from a Jahn–Teller distortion that alternates from ion to ion. So r²SCAN could have missed a gap that needs such a distortion, or an order of the orbitals or charges.", "Any gap is under 0.05 eV, as the valence and conduction bands touch or nearly do.", "With spin–orbit coupling it has no gap, as the valence and conduction bands overlap by at least 0.24 eV. Without it there is none, as they overlap by at least 0.02 eV. The two overlaps come from different k-points, so a change in them needn't all be the coupling's.", "No value is given for the states at the Fermi level with spin–orbit coupling, since the states vary too steeply with energy there for an average to describe them."]}, "run_times": {"relaxation_and_ground_state": ["The learned potential PET-MAD, first guess at the structure, which DFT may not use (9 atoms): 14 s on 4 vCPUs (AMD EPYC).", "Our DFT code, r²SCAN single point, 5 runs (9 atoms): from 8 s (81 k-points, spin-polarised) to 13 s (288 k-points, spin-polarised, light settings) on 4 vCPUs (AMD EPYC), summing to 52 s.", "Our DFT code, r²SCAN single point, 7 runs (spin-polarised): from 8 s (9 atoms, 768 k-points) to 33 s (36 atoms, 72 k-points, light settings) on 16 vCPUs, summing to 1.7 min.", "Our DFT code, r²SCAN relaxation (9 atoms, 7×7×7 k-mesh, spin-polarised, 6 steps): 10 s on 16 vCPUs (AMD EPYC).", "Our DFT code, r²SCAN single point (9 atoms, 294 k-points, spin-polarised, light settings): 48 s on 4 vCPUs (AMD EPYC).", "Our DFT code, r²SCAN single point, 2 runs (18 atoms, spin-polarised, light settings): 19 s (144 k-points) and 20 s (162 k-points) on 16 vCPUs (AMD EPYC).", "Our DFT code, r²SCAN single point with band energies, 3 runs (18 atoms, 384 k-points, spin-polarised): from 14 s (bands at 11 k-points) to 23 s (bands at 126 k-points) on 16 vCPUs (AMD EPYC), summing to 52 s.", "Our DFT code, r²SCAN single point with density of states (18 atoms, 75 k-points, 600-point k-mesh for the density of states, spin-polarised): 15 s on 16 vCPUs (AMD EPYC).", "Our DFT code, r²SCAN+SOC single point with density of states (18 atoms, 75 k-points, 600-point k-mesh for the density of states): 1.9 min on 16 vCPUs (AMD EPYC).", "Our DFT code, r²SCAN+SOC single point with band energies (18 atoms, 75 k-points, bands at 7 k-points): 61 s on 16 vCPUs (AMD EPYC).", "Together these used 1.9 vCPU-hours."]}}